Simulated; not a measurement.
{"formula": "C12H16Cl2O2", "space_group": "P2_1/c", "property": "Bader charges", "method": {"name": "r²SCAN+rVV10, with Bader's analysis of the density", "program": "our DFT code", "known_error": "In our tests on over 100 crystals, our DFT code's and VASP's mean charges of an element differed by 0.01 e in the median, and by about 0.3 e at most, in perchlorates, where our DFT code's match a calculation with all the electrons."}, "notes": ["Sites are numbered by element in the order of the structure's list, and are given only where an element's atoms differ by 0.05 e or more.", "A Bader charge is not an oxidation state: in a salt it's usually smaller, and in an alloy it also counts how the atoms share the space.", "Our own script averages the atoms' charges, and gives any maximum of the density on a bond between two like atoms of a non-metal or metalloid to those atoms.", "The remaining notes are on the crystal's structure and ground state.", "In a crystal of molecules, the gap in r²SCAN+rVV10 was typically 35 to 45% narrower than by G₀W₀ in our tests."], "structure": {"cell": {"a": 4.908, "b": 8.159, "c": 15.073, "beta": 94.56}, "sites": [["C", "4e", 0.0113, 0.2036, 0.4369], ["C", "4e", 0.0249, 0.5498, 0.2096], ["C", "4e", 0.1606, 0.1218, 0.3652], ["C", "4e", 0.3143, 0.6101, 0.4574], ["C", "4e", 0.3252, 0.591, 0.5498], ["C", "4e", 0.4892, 0.519, 0.4087], ["H", "4e", 0.0868, -0.0043, 0.2382], ["H", "4e", 0.1119, 0.6147, 0.0291], ["H", "4e", 0.1571, 0.2396, 0.9864], ["H", "4e", 0.1687, 0.6407, 0.2381], ["H", "4e", 0.1697, 0.6927, 0.4228], ["H", "4e", 0.2911, 0.2118, 0.3353], ["H", "4e", 0.296, 0.0276, 0.3957], ["H", "4e", 0.4821, 0.5309, 0.3369], ["O", "4e", 0.1655, 0.6748, 0.6042], ["Cl", "4e", 0.2327, 0.1155, 0.67]], "relaxed_in": "r²SCAN+rVV10", "starting_structure": "a measured one from the Crystallography Open Database"}, "values": {"mean_charges_e": {"C": 0.18, "H": 0.06, "O": -1.17, "Cl": -0.34}, "charges_of_unlike_sites_e": {"C1": 0.48, "C2": 0.09, "C3": 0.04, "C4": -0.03, "C5": 0.5, "C6": -0.02, "H1": 0.09, "H2": 0.02, "H3": 0.05, "H4": 0.07, "H5": 0.07, "H6": 0.05, "H7": 0.04, "H8": 0.05}, "mean_basin_volumes_Å3": {"C": 9.0, "H": 6.4, "O": 13.8, "Cl": 30.2}}, "ground_state": {"method": "r²SCAN+rVV10", "program": "our DFT code", "energy_above_hull_meV_per_atom": 174, "magnetic_order": "none"}, "run_times": {"this_property": ["Our DFT code, r²SCAN+rVV10 single point with Bader charges (64 atoms, 72 k-points): 27 s on 16 vCPUs (AMD EPYC)."]}}